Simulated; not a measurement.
{"formula": "Mg6Ga5N", "space_group": "R-3c", "property": "optical response and colour of a metal", "method": {"name": "r²SCAN", "program": "dft", "known_error": "In our tests on 21 metals, its reflectance near 633 nm missed the measured one by 4 percentage points in the median, but by 19 to 28 in copper, TiN and AuAl₂, and in an earlier test by 38 in VN."}, "notes": ["The spectrum is that of independent particles, without local fields or spin–orbit coupling. The free electrons' damping isn't calculated, but taken as 0.1 eV. The transitions between bands are smeared by 0.1 eV, and their lifetimes, which would smooth peaks and dips, are left out.", "A reflectance is a flat surface's at normal incidence, and the colour is that of its mirror reflection in daylight. They and ε are means over polarisations. The film is free-standing and has that mean ε, and the sunlight is AM1.5G. The sphere is far smaller than the wavelength, and a value for a range is a mean over photon energy.", "The lowest plasmon is taken as the first energy at which ε₁ rises through zero with an ε₂ under 2, or under 5 if that zero is sharp. The strongest peak of energy loss can lie far higher. Over 8 eV ε₁ often grazes zero, so the plasmon can be many eV wide, and another zero could have counted. Its energy hasn't been tested against measurement."], "values": {"unscreened_plasma_energy_of_free_electrons_eV": 3.06, "least_unscreened_plasma_energy_over_polarisations_eV": 2.82, "polarisation_of_plasmon_and_onset": "along c", "lowest_plasmon_eV": 13.11, "interband_onset_eV": null, "reflectance_percent": {"450 nm": 60, "550 nm": 58, "633 nm": 56, "650 nm": 56}, "permittivity_at_633_nm": {"ε1": 6.9, "ε2": 29}, "interband_ε2": {"0.5 eV": 71, "0.75 eV": 31, "1 eV": 22, "1.25 eV": 22, "1.5 eV": 24, "2 eV": 29, "3 eV": 21, "5 eV": 5.2}, "colour_CIELAB": {"L*": 81, "a*": -1, "b*": -2, "C*": 2}, "sunlight_absorbed_by_an_opaque_piece_percent": 42, "daylight_through_a_10_nm_film_percent": 15, "width_of_hyperbolic_range_eV": 0.0, "absorption_of_a_small_sphere_in_water_um2_per_um3": {"400 to 700 nm": 9.9, "700 to 1350 nm": 4.5}, "mean_interband_ε2_from_800_to_2500_nm": 30}, "structure": {"cell": {"a": 6.55, "c": 34.729}, "sites": [["Mg", "36f", 0.0264, 0.4445, 0.2014], ["Ga", "12c", 0, 0, 0.1869], ["Ga", "18e", 0.7652, 0, 0.25], ["N", "6b", 0, 0, 0]], "relaxed_in": "r²SCAN", "starting_structure": "a guess, made by putting other elements into another crystal's structure, and relaxing or resizing it with learned potentials"}, "ground_state": {"method": "r²SCAN", "program": "dft", "energy_above_hull_meV_per_atom": 62, "magnetic_order": "none"}, "notes_on_the_results": {"notes": ["The free electrons' plasma energy is 3.06 eV (2.8 across c and 3.5 along c). The plasmon is given for light polarised along c, where the crystal conducts best. That polarisation's ε₁ first rises through zero at 1.05 eV, but with an ε₂ of 26 that is too damped to count as a plasmon. The lowest zero that is sharp, or has little loss, is the plasmon at 13.11 eV.", "Up to 8 eV, the mean ε₂ of the transitions between bands has a local peak of 29 at 2.0 eV. For light polarised along c, the ε₂ of the transitions between bands is already over 1 at 0.3 eV, the lowest energy that is looked at, so no onset is given. A clear window, in which it stays under 1 just above the plasmon, is looked for only where the plasmon lies under 5 eV.", "At 633 nm, depending on the polarisation, it reflects 55% across c and 59% along c, a contrast of 5 points by the unrounded values.", "The absorption of a small sphere of it in water has no strong, clear peak between 0.5 and 5 eV, but rises to 74 μm² per μm³ by 5 eV. The sphere's plasmon needs ε₁ near −3.5 and a small ε₂.", "From 2.09 eV to 2.53 eV, ε₁ is negative for one polarisation and positive for another, and that is the widest of several such stretches. But to count as hyperbolic it has to be larger in size than ε₂ in both, and no such range is 0.05 eV wide. Within that stretch it comes nearest at 2.24 eV, where ε is 5.5 + 26i across c and −7.0 + 32i along c."]}, "run_times": {"this_property": ["r²SCAN single point with independent-particle optics (24 atoms, 196 k-points, 257 bands, k·p interpolation between the k-points): 70 s on 16 vCPUs (AMD EPYC)."]}}